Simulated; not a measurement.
{"formula": "Rb2SrI3Br", "space_group": "Immm", "property": "spin–orbit splittings at the band edges", "method": {"name": "r²SCAN with spin–orbit coupling", "program": "dft", "known_error": "In our tests on 11 semiconductors with no atom heavier than tellurium, r²SCAN's split-off energies were typically 5% under the measured ones (in Carrier and Wei, arXiv:cond-mat/0403409), while its gaps are usually too narrow, and its spin splittings have had only one test against measurement (Sakano et al., arXiv:1205.3005)."}, "notes": ["The bands, and so the gap, were made self-consistent with spin–orbit coupling, with no atom moved.", "The crystal has an inversion, which with time reversal keeps every level twofold, so no band's spins are split.", "Coordinates of k are in the reciprocal axes of the conventional cell.", "The remaining notes are on the crystal's structure and ground state.", "The gap of a halide in r²SCAN+rVV10 is typically 25 to 35% too narrow, by our tests.", "With spin–orbit coupling a gap in r²SCAN+rVV10 is usually too narrow, so it needn't be nearer the real one than the gap without."], "values": {"r²SCAN_gap_without_the_coupling_eV": 4.24, "r²SCAN_gap_with_the_coupling_eV": 4.03, "valence_top_at": "Γ", "conduction_bottom_at": "Γ", "valence_spin_splitting_meV": 0, "valence_spin_splitting_coefficient_α_eV_Å": 0, "conduction_spin_splitting_meV": 0, "conduction_spin_splitting_coefficient_α_eV_Å": 0}, "structure": {"cell": {"a": 5.835, "b": 6.262, "c": 18.646}, "sites": [["Rb", "4i", 0, 0, 0.3633], ["Sr", "2a", 0, 0, 0], ["I", "2d", 0.5, 0, 0.5], ["I", "4i", 0, 0, 0.1727], ["Br", "2b", 0, 0.5, 0.5]], "relaxed_in": "r²SCAN+rVV10", "starting_structure": "a calculated one from the Alexandria database"}, "ground_state": {"method": "r²SCAN+rVV10", "program": "dft", "energy_above_hull_meV_per_atom": 77, "magnetic_order": "none"}, "notes_on_the_results": {"notes": ["Without the coupling, the valence edge at the zone-boundary point k = (0.5, 0.5, 0) has three levels within 385 meV. With it, the second pair of levels there lies 208 meV lower than the first, and the third 454 meV lower. The closest fit to one threefold level has a split-off energy of 235 meV. That doesn't count as a value, since levels so far apart may be unrelated, and fit by chance.", "Without the coupling, the conduction edge isn't a threefold level that lies clear of the other bands, so it gets no split-off energy."]}, "run_times": {"this_property": ["r²SCAN single point, 2 runs (7 atoms): 9 s (32 k-points) and 20 s (144 k-points) on 4 vCPUs (Intel Xeon).", "r²SCAN single point with band energies, 2 runs (7 atoms, 32 k-points): 17 s (bands at 19 k-points) and 29 s (bands at 61 k-points) on 4 vCPUs (Intel Xeon).", "r²SCAN+SOC single point with band energies (7 atoms, 32 k-points, with a search for the band edges over many further k-points): 14 s on 16 vCPUs (Intel Xeon).", "Together these used 8.7 vCPU-minutes."]}}